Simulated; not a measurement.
{"formula": "LiMn(SO4)(OH)", "space_group": "P2_1/c", "property": "dielectric response", "method": {"name": "r²SCAN+U (U = 1.7 eV on Mn) finite displacements for the vibrations and the Born charges, by forces and Berry phases, and HSE06 perturbation theory for the electronic permittivity, at 0 K, in its magnetic order", "program": "dft", "known_error": "In our tests of this method on magnetic insulators in which HSE06 gave a value, most of them with a U, the electronic permittivity was typically 5% from the measured one (12 crystals, whose mean errors reached 10%), and the static one typically 7% (15, many measured at room temperature, whose mean errors reached 21%), but no tested crystal was molecular or hydrogen-bonded."}, "notes": ["Perturbation theory here doesn't take r²SCAN with spin, so the electronic permittivity is HSE06's, on the same structure.", "Harmonic stretches of bonds to H lie several per cent above the real ones.", "Any group that turns in the real crystal, and would add to the static permittivity, is held here in one orientation.", "The indices and the reflectance, at normal incidence, hold well below the gap and above the vibrations, and the polarisability is by Clausius and Mossotti's relation. A single permittivity is a mean over directions, and the single index and the reflectance follow from the mean electronic permittivity. The principal indices are listed lowest first, and the birefringence is their spread.", "Tensors have x along a and y in the plane of a and b, and a Born tensor is that of the atom at its site's listed position, with a row for each direction of the field. An element's sites are numbered in the structure's order.", "The listed frequencies are harmonic, at Γ and transverse, with each degenerate set given once. Stability away from Γ wasn't calculated.", "The remaining notes are on the crystal's structure and ground state.", "In our tests on oxides of divalent Mn or Ni, the gap in r²SCAN with a U was mostly too narrow, by up to 1.8 eV.", "r²SCAN+U can choose the wrong magnetic order, or give one to a crystal that really has none."], "structure": {"cell": {"a": 9.669, "b": 5.541, "c": 7.576, "beta": 109.87}, "sites": [["Li", "4e", 0.078, 0.0644, 0.3154], ["Mn", "4e", 0.4392, 0.2327, 0.371], ["H", "4e", 0.3249, 0.5039, 0.0927], ["S", "4e", 0.2055, 0.5643, 0.5094], ["O", "4e", 0.0961, 0.0831, 0.8662], ["O", "4e", 0.1522, 0.6866, 0.0057], ["O", "4e", 0.2324, 0.0429, 0.1979], ["O", "4e", 0.3471, 0.5627, 0.4703], ["O", "4e", 0.4218, 0.0691, 0.6241]], "relaxed_in": "r²SCAN+U (U = 1.7 eV on Mn)", "starting_structure": "a measured one from the Crystallography Open Database"}, "values": {"static_permittivity": 6.71, "electronic_permittivity": 2.58, "ionic_permittivity": 4.13, "refractive_index": 1.61, "principal_refractive_indices": [1.597, 1.61, 1.611], "birefringence": 0.015, "reflectance_below_the_gap": 0.054, "electronic_polarisability_Å3_per_formula_unit": 7.86, "static_permittivity_tensor": [[6.9, 0, 0.06], [0, 6.55, 0], [0.06, 0, 6.67]], "electronic_permittivity_tensor": [[2.57, 0, 0.02], [0, 2.59, 0], [0.02, 0, 2.58]], "born_charges_e": [{"site": "Li", "mean": 1.18, "tensor": [[1.25, 0.03, 0.16], [-0.1, 1.16, -0.08], [0.02, 0.12, 1.12]]}, {"site": "Mn", "mean": 2.3, "tensor": [[2.07, -0.02, -0.08], [0.08, 2.41, -0.1], [0.03, -0.02, 2.42]]}, {"site": "H", "mean": 0.48, "tensor": [[0.53, -0.21, 0.08], [-0.33, 0.56, -0.14], [0.11, -0.09, 0.35]]}, {"site": "S", "mean": 3.53, "tensor": [[3.7, 0.09, 0.17], [-0.08, 3.41, -0.24], [0, -0.19, 3.48]]}, {"site": "O1", "mean": -1.48, "tensor": [[-1.46, 0.37, -0.6], [0.26, -1.39, 0.4], [-0.47, 0.49, -1.57]]}, {"site": "O2", "mean": -1.48, "tensor": [[-1.26, -0.27, -0.14], [-0.27, -2.15, -0.13], [-0.09, -0.12, -1.02]]}, {"site": "O3", "mean": -1.5, "tensor": [[-1.2, -0.06, 0.04], [-0.08, -1.18, -0.57], [0.08, -0.61, -2.11]]}, {"site": "O4", "mean": -1.57, "tensor": [[-2.41, 0.1, 0.18], [0.06, -1.23, -0.14], [0.19, -0.14, -1.06]]}, {"site": "O5", "mean": -1.47, "tensor": [[-1.21, 0.13, 0.2], [0.06, -1.6, -0.08], [0.13, -0.05, -1.61]]}], "infrared_active_frequencies_cm-1": [85, 106, 115, 125, 126, 145, 145, 168, 171, 183, 185, 209, 212, 217, 237, 313, 314, 336, 339, 356, 362, 365, 386, 405, 413, 422, 445, 466, 469, 493, 504, 601, 605, 616, 625, 630, 636, 857, 858, 918, 919, 979, 981, 1054, 1065, 1106, 1148, 1159, 1165, 3578, 3578], "permittivity_that_each_adds": [0.0, 0.43, 0.32, 0.01, 0.02, 0.02, 0.32, 0.06, 0.1, 0.36, 0.01, 0.07, 0.06, 0.07, 0.08, 0.05, 0.44, 0.01, 0.05, 0.03, 0.3, 0.44, 0.01, 0.06, 0.09, 0.02, 0.1, 0.0, 0.0, 0.01, 0.02, 0.02, 0.04, 0.02, 0.0, 0.02, 0.03, 0.0, 0.04, 0.05, 0.01, 0.0, 0.02, 0.11, 0.0, 0.12, 0.09, 0.01, 0.0, 0.0, 0.01], "other_optical_frequencies_cm-1": [93, 97, 101, 121, 130, 138, 142, 148, 150, 167, 176, 179, 182, 200, 204, 207, 229, 236, 291, 325, 326, 329, 349, 360, 360, 407, 420, 422, 442, 453, 454, 460, 494, 499, 604, 612, 617, 624, 638, 641, 853, 859, 911, 917, 988, 988, 1069, 1101, 1132, 1137, 1163, 1168, 3579, 3589], "highest_polar_longitudinal_frequency_cm-1": 3590}, "ground_state": {"method": "r²SCAN+U", "program": "dft", "energy_above_hull_meV_per_atom": 0, "magnetic_order": "antiferromagnetic"}, "notes_on_the_results": {"notes": ["Of the 4.13 that the ions add to the mean permittivity, 0.44 comes from the vibration at 314 cm⁻¹ (kinetic energy 62% Li and 33% O), 0.44 from that at 365 cm⁻¹ (48% Li and 44% O) and 0.43 from that at 106 cm⁻¹ (43% Mn, 41% O and 11% S). The polar vibrations' mean frequency, weighted by what each adds and taken over inverse squares, is 189 cm⁻¹.", "The lowest optical vibration's kinetic energy is 55% O and 32% Mn, and the highest one's 94% H.", "The structure's symmetry forbids piezoelectricity.", "For comparison, the crystal was relaxed again and calculated wholly in PBEsol, with a U of 3.9 eV on Mn. Its volume there is 0.5% larger. Its gap on the k-mesh is then 3.87 eV. That gives a mean electronic permittivity of 2.78 and a static one of 7.10, with the lowest vibration at 86 cm⁻¹. That relaxation, and any run in PBEsol with phonons or Berry phases, count in this record's times, but not in its values."]}, "run_times": {"this_property": ["r²SCAN+U finite-difference Γ-point phonons with their ground state (36 atoms, 24 k-points, spin-polarised): 25 min on 16 vCPUs (Intel Xeon).", "r²SCAN+U single point with Berry-phase polarisation, 55 runs (36 atoms, 36 k-points, spin-polarised): 10 to 41 s each on 16 vCPUs, summing to 21 min.", "HSE06 single point (36 atoms, 9 k-points, spin-polarised): 34 s on 16 vCPUs (Intel Xeon).", "HSE06 DFPT permittivity and Born charges with their ground state (36 atoms, 9 k-points, further k-points of its own for the field's response, spin-polarised): 5.6 min on 32 vCPUs (Intel Xeon).", "PBEsol+U single point, 2 runs (36 atoms, spin-polarised): 11 s (24 k-points) and 29 s (100 k-points) on 16 vCPUs (AMD EPYC).", "PBEsol+U relaxation (36 atoms, 24 k-points, spin-polarised, 8 steps): 24 s on 16 vCPUs (AMD EPYC).", "PBEsol+U single point with band energies, 2 runs (36 atoms, 100 k-points, spin-polarised): 41 s (bands at 36 k-points) and 59 s (bands at 126 k-points) on 16 vCPUs (AMD EPYC).", "PBEsol+U DFPT Γ-point phonons, permittivity and Born charges with their ground state (36 atoms, 24 k-points, further k-points of its own for the field's response, spin-polarised): 3.4 min on 16 vCPUs (Intel Xeon).", "Together these used 17 vCPU-hours."]}}